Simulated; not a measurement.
{"formula": "SrAl2TiO6", "space_group": "C2/c", "property": "band gap under pressure", "method": {"name": "r²SCAN, from cells of slightly less and more volume with the shape and atoms relaxed, at 0 K", "program": "dft", "known_error": "In our tests of r²SCAN on nine mostly stiff crystals without moments, the gap's dE/d ln V was on average 1.0 eV from the measured one and its dE/dP 7 meV per GPa, though a soft crystal's error per GPa can be many times that."}, "notes": ["The remaining notes are on the crystal's structure and ground state.", "In a wide-gap oxide of Ti, V, Nb, Ta, Mo or W, the gap in r²SCAN is typically 0 to 15% below the measured edge of absorption, by our tests."], "caution": "Some of these results are doubtful; see the notes after them.", "values": {"gap_slope_with_pressure_meV_per_GPa": 17.8, "gap_slope_with_log_volume_eV": -1.94, "least_direct_gap_slope_with_log_volume_eV": -2.45, "hydrostatic_bulk_modulus_GPa": 109}, "structure": {"cell": {"a": 8.649, "b": 11.055, "c": 6.124, "beta": 115.66}, "sites": [["Sr", "4e", 0, 0.1077, 0.25], ["Al", "8f", 0.1263, 0.4278, 0.1646], ["Ti", "4e", 0, 0.7998, 0.25], ["O", "8f", 0.0904, 0.275, 0.0427], ["O", "8f", 0.1203, 0.4545, 0.4559], ["O", "8f", 0.1374, 0.089, 0.7014]], "relaxed_in": "r²SCAN", "starting_structure": "a calculated one from the Alexandria database"}, "ground_state": {"method": "r²SCAN", "program": "dft", "energy_above_hull_meV_per_atom": 105, "band_gap_eV": 4.48, "magnetic_order": "none"}, "notes_on_the_results": {"notes": ["With 2% less and more volume (steps of 0.02 in ln V), and the shape and atoms relaxed, the pressure changes by +2.25 and −2.12 GPa, which is a bulk modulus of 109 GPa. Each 1% of volume changes a by 0.34%, b by 0.40% and c by 0.15%, and the angles too.", "The r²SCAN gap changes by +37 meV when squeezed and by −41 meV when stretched, so dE/d ln V is −1.94 eV and dE/dP is 17.8 meV per GPa.", "The least direct gap changes by +47 meV when squeezed and by −51 meV when stretched, so its dE/d ln V is −2.45 eV and its dE/dP is 22.5 meV per GPa.", "Its elastic constants didn't settle whether the structure is mechanically stable, and these results are for it with its symmetry kept."]}, "run_times": {"this_property": ["r²SCAN relaxation in a fixed cell, 7 runs (20 atoms, 150 k-points): from 12 s (2 steps) to 26 s (5 steps) on 16 vCPUs (AMD EPYC), summing to 2.4 min.", "r²SCAN single point with band energies, 3 runs (20 atoms, 36 k-points, bands at 48 k-points): 8 to 11 s each on 16 vCPUs, summing to 29 s.", "Together these used 45 vCPU-minutes."]}}